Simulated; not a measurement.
{"material": "amorphous SiO₂/largely crystalline HfO₂ with an oxide layer of 50% Bi and 50% Ca", "family": "dipole layers between amorphous silica and largely crystalline hafnia", "design": {"dopant": "Ca", "codopant": "Bi", "share": 50}, "added_cations_1e14_per_cm2": {"Bi": 3.63, "Ca": 3.63}, "method": "Learned potentials made this structure. NEP89 quenched the two films, and PET-MAD relaxed them, and then, with every mass set to 25 u, melted the middle of the stack at 5000 K, held it at 3200 K for 4.5 ps, cooled it to 1400 K in 9 ps and then to 100 K, and relaxed it. r²SCAN at 500 eV (PAW, Γ point, dipole correction) then relaxed it for up to 12 steps, towards 0.12 eV/Å. Atoms tagged 0 stayed where the potentials put them, and those tagged 2 moved as one body. The undoped stacks' and crystalline oxides' values were calculated beforehand in the DFT code, with the same PAW files. A threshold shift is the vacuum step of a blank, which is the same stack with a layer of HfO₂, less this stack's.", "check_against_measurements": "This method missed its check: for six elements, differences between mean shifts were 0.32 V off, where 0.25 was allowed and predicting no change gives 0.44. That supports a large change's direction, and not its size. The other quantities are unchecked. No measured shift was compared for Bi. No measured shift was compared for Ca.", "limits": "There is no silicon channel, gate metal or fixed charge, and the layer was put at the interface by hand. The potentials have no explicit long-range electrostatics. PET-MAD's energies favour large dipoles more than r²SCAN's do, so it probably exaggerates differences between layers. The slab's free faces can set its gap. The melt's height is fixed by an assumed volume for each oxide, which the added thickness mostly repeats.", "note": "This is one small glass. Its step scatters from glass to glass by 0.6 to 1.2 V, depending on the layer, so only the mean of many is a prediction. A state's shares are as the DFT code divides it among the atoms, and another division would give other shares.", "zero_of_the_shifts": "The blank only adds HfO₂ to HfO₂, which should shift nothing, yet its vacuum step lies 0.26 ± 0.05 V from that of the stack with no layer, for an unknown cause. So the zero of these shifts is unsure by about that much, and those from the blank were mostly more negative than the measured ones.", "threshold_shift_of_all_cells_V": {"mean": -0.897, "standard_error": 0.081, "cells": 127, "mean_from_the_stack_with_no_layer": -0.626}, "r2SCAN": {"vacuum_step_hafnia_less_silica_eV": -1.923, "slab_gap_eV": 3.309, "highest_filled_state_shares": {"O": 0.94, "Si": 0.03, "Hf": 0.0, "Ca": 0.02, "Bi": 0.01}, "lowest_empty_state_shares": {"O": 0.41, "Si": 0.01, "Hf": 0.03, "Ca": 0.01, "Bi": 0.54}, "threshold_shift_V": 1.039, "largest_force_left_eV_per_angstrom": 0.095, "dopants": {"Bi": {"effective_coordination_number": 2.99, "oxygen_bond_angstrom": 2.123, "share_of_its_oxygens_on_Si": 0.15, "share_of_its_oxygens_on_Hf": 0.77}, "Ca": {"effective_coordination_number": 5.77, "oxygen_bond_angstrom": 2.373, "share_of_its_oxygens_on_Si": 0.38, "share_of_its_oxygens_on_Hf": 0.67}}, "Si_O_Si_bridges": 45, "oxygens_on_one_Si": 7, "O_O_bonds": 0}, "structure_from_the_learned_potentials": {"cell_angstrom": [10.5, 10.5, 29.0], "elements": "O Si O O O O Si O O O Si O O Si O O Si Si Si O O Si O O O Si Si O Si O O O Si O O Si Si O O Si O Si O Si O O O O Si Si O O Si O O Si O O Si O O O O O O O Si O O O Si O O O Hf O O O O O Hf O O Hf O O Hf O O O Hf O O O Hf O O O Hf O Hf O O O O O O O O O O O Hf O O Hf Hf Hf O O Hf O O Hf Hf Hf Hf Hf Hf Hf O O O Hf Hf Hf O O O O O O Hf O O Ca Ca Bi Bi O O Ca O Bi Ca Bi O O O O O O", "tags": "010010001011001101110100101100110100100110001000000100100001011101101111112212221112112212212112212111222112122222112122222121222111111121111212111111111111111111", "positions_angstrom": [[7.891, 5.193, 6.282], [9.331, 1.824, 10.274], [6.822, 0.282, 8.011], [1.609, 0.13, 7.962], [1.79, 1.925, 10.191], [0.536, 1.276, 5.84], [8.693, 3.921, 6.946], [8.406, 7.182, 7.983], [3.672, 8.394, 11.639], [0.491, 7.145, 7.875], [8.829, 4.674, 10.03], [7.804, 1.794, 9.818], [2.058, 3.404, 5.332], [9.74, 7.282, 8.922], [9.708, 6.036, 10.07], [7.023, 8.811, 9.831], [4.563, 2.6, 8.22], [2.157, 7.869, 11.29], [5.871, 3.459, 13.048], [7.299, 4.875, 10.466], [5.439, 8.671, 7.715], [10.011, 9.406, 11.472], [3.94, 5.146, 5.193], [1.858, 6.798, 5.602], [2.535, 4.709, 9.59], [4.308, 0.776, 5.892], [5.952, 5.638, 10.958], [3.674, 0.406, 12.133], [6.03, 9.64, 8.865], [7.02, 7.79, 5.809], [5.955, 9.494, 12.133], [5.947, 1.972, 12.486], [7.302, 1.797, 8.278], [9.797, 8.605, 9.881], [4.41, 7.724, 5.447], [0.564, 7.515, 6.279], [7.05, 8.507, 11.416], [9.622, 7.086, 5.651], [4.414, 2.258, 5.143], [2.765, 3.314, 10.443], [10.352, 9.875, 13.185], [1.221, 1.483, 8.764], [6.127, 2.892, 8.318], [3.434, 6.524, 5.929], [5.321, 4.681, 12.108], [3.928, 3.719, 7.266], [5.436, 10.142, 5.534], [4.317, 1.161, 7.483], [8.194, 6.815, 6.403], [3.628, 3.622, 5.677], [8.135, 2.38, 6.994], [4.836, 3.19, 14.305], [0.884, 2.815, 6.261], [3.536, 6.479, 7.539], [10.112, 1.518, 8.9], [1.424, 10.497, 6.34], [8.848, 4.271, 8.506], [2.868, 0.084, 5.604], [5.616, 8.594, 6.098], [9.561, 3.399, 10.853], [0.703, 9.109, 6.021], [6.541, 6.98, 11.693], [2.475, 3.455, 11.987], [4.823, 10.13, 9.84], [10.112, 3.799, 6.172], [4.101, 2.696, 9.756], [3.33, 6.093, 9.137], [1.507, 2.741, 7.777], [4.85, 5.964, 9.817], [8.518, 8.752, 12.02], [4.493, 9.748, 11.391], [2.453, 7.288, 9.771], [3.152, 3.142, 16.679], [4.996, 6.302, 18.08], [10.147, 0.641, 22.328], [8.399, 10.025, 22.041], [10.131, 0.776, 20.187], [6.647, 9.703, 23.852], [8.398, 7.301, 21.849], [8.395, 2.051, 21.841], [9.959, 4.88, 18.383], [10.477, 3.242, 19.488], [2.95, 3.223, 19.642], [4.896, 8.555, 23.43], [10.035, 6.136, 20.213], [6.937, 4.659, 16.28], [1.396, 8.557, 23.433], [1.395, 4.778, 22.043], [6.67, 1.159, 20.17], [4.896, 10.026, 22.038], [8.396, 3.302, 23.427], [8.462, 6.297, 18.076], [8.397, 4.776, 22.041], [1.215, 5.906, 18.205], [8.432, 7.546, 19.689], [3.148, 2.01, 23.797], [3.151, 7.261, 23.806], [10.425, 8.562, 19.347], [6.646, 5.89, 22.332], [5.015, 0.97, 18.123], [10.018, 10.16, 18.14], [1.282, 0.801, 18.06], [4.894, 4.778, 22.042], [6.643, 7.262, 23.8], [6.645, 2.01, 23.795], [6.719, 6.203, 20.118], [8.096, 3.908, 19.021], [4.892, 7.302, 21.846], [2.993, 8.449, 19.069], [4.894, 2.052, 21.841], [10.143, 2.009, 23.8], [1.396, 10.027, 22.04], [3.146, 0.641, 22.326], [1.393, 7.304, 21.851], [0.282, 3.022, 13.985], [8.614, 2.185, 19.766], [8.398, 8.554, 23.432], [9.126, 3.415, 14.917], [3.145, 9.703, 23.853], [1.393, 2.054, 21.843], [4.895, 3.302, 23.427], [10.148, 9.701, 23.856], [10.144, 7.259, 23.809], [1.48, 7.258, 19.684], [10.146, 5.892, 22.335], [1.492, 1.866, 19.745], [1.394, 3.304, 23.429], [6.648, 0.639, 22.325], [3.145, 5.892, 22.334], [6.715, 10.151, 18.68], [8.257, 8.977, 18.18], [3.191, 0.765, 20.245], [8.373, 0.985, 18.178], [6.665, 5.178, 18.273], [4.786, 7.572, 19.593], [4.657, 2.162, 19.768], [6.645, 4.45, 23.855], [6.582, 8.76, 20.084], [10.232, 9.966, 16.215], [9.94, 3.797, 16.693], [3.219, 6.186, 20.23], [10.146, 4.45, 23.857], [4.499, 1.212, 13.795], [3.144, 4.45, 23.857], [5.332, 8.91, 17.85], [0.809, 4.858, 12.642], [5.398, 2.695, 16.448], [8.851, 9.998, 14.639], [7.307, 5.948, 14.617], [2.606, 1.18, 14.444], [8.459, 1.548, 14.926], [3.253, 4.838, 18.172], [1.594, 6.779, 12.269], [1.491, 2.172, 15.948], [1.401, 1.084, 12.505], [3.8, 10.053, 17.056], [7.296, 4.017, 13.658], [5.113, 0.383, 15.48], [9.261, 5.464, 14.415], [1.196, 9.232, 11.289], [9.762, 0.61, 11.229], [5.419, 3.613, 18.584]]}, "structure_after_r2SCAN": {"cell_angstrom": [10.5, 10.5, 29.0], "elements": "O Si O O O O Si O O O Si O O Si O O Si Si Si O O Si O O O Si Si O Si O O O Si O O Si Si O O Si O Si O Si O O O O Si Si O O Si O O Si O O Si O O O O O O O Si O O O Si O O O Hf O O O O O Hf O O Hf O O Hf O O O Hf O O O Hf O O O Hf O Hf O O O O O O O O O O O Hf O O Hf Hf Hf O O Hf O O Hf Hf Hf Hf Hf Hf Hf O O O Hf Hf Hf O O O O O O Hf O O Ca Ca Bi Bi O O Ca O Bi Ca Bi O O O O O O", "tags": "010010001011001101110100101100110100100110001000000100100001011101101111112212221112112212212112212111222112122222112122222121222111111121111212111111111111111111", "positions_angstrom": [[7.891, 5.193, 6.282], [9.337, 1.843, 10.276], [6.822, 0.282, 8.011], [1.609, 0.13, 7.962], [1.79, 1.973, 10.187], [0.536, 1.276, 5.84], [8.693, 3.921, 6.946], [8.406, 7.182, 7.983], [3.689, 8.472, 11.695], [0.491, 7.145, 7.875], [8.854, 4.689, 10.02], [7.815, 1.812, 9.809], [2.058, 3.404, 5.332], [9.74, 7.282, 8.922], [9.76, 6.031, 10.053], [7.041, 8.867, 9.859], [4.563, 2.6, 8.22], [2.192, 7.936, 11.269], [6.16, 3.543, 12.96], [7.338, 4.968, 10.451], [5.439, 8.671, 7.715], [10.061, 9.472, 11.466], [3.94, 5.146, 5.193], [1.858, 6.798, 5.602], [2.589, 4.747, 9.608], [4.308, 0.776, 5.892], [6.005, 5.731, 10.97], [3.823, 0.544, 12.084], [6.03, 9.64, 8.865], [7.02, 7.79, 5.809], [5.985, 9.598, 12.147], [6.255, 2.088, 12.307], [7.302, 1.797, 8.278], [9.797, 8.596, 9.898], [4.41, 7.724, 5.447], [0.564, 7.515, 6.279], [7.105, 8.602, 11.447], [9.622, 7.086, 5.651], [4.414, 2.258, 5.143], [2.806, 3.327, 10.432], [10.489, 9.961, 13.178], [1.221, 1.483, 8.764], [6.127, 2.892, 8.318], [3.434, 6.524, 5.929], [5.438, 4.765, 12.145], [3.928, 3.719, 7.266], [5.436, 10.142, 5.534], [4.317, 1.161, 7.483], [8.194, 6.815, 6.403], [3.628, 3.622, 5.677], [8.135, 2.38, 6.994], [5.262, 3.145, 14.281], [0.884, 2.815, 6.261], [3.536, 6.479, 7.539], [10.117, 1.518, 8.904], [1.424, 10.497, 6.34], [8.848, 4.271, 8.506], [2.868, 0.084, 5.604], [5.616, 8.594, 6.098], [9.57, 3.419, 10.841], [0.703, 9.109, 6.021], [6.593, 7.071, 11.724], [2.604, 3.478, 11.985], [4.806, 10.118, 9.811], [10.112, 3.799, 6.172], [4.12, 2.685, 9.754], [3.375, 6.133, 9.143], [1.507, 2.741, 7.777], [4.894, 6.035, 9.835], [8.57, 8.832, 12.073], [4.516, 9.798, 11.371], [2.53, 7.356, 9.765], [4.048, 2.969, 16.813], [5.956, 6.369, 17.929], [11.131, 0.751, 22.172], [9.383, 10.135, 21.885], [11.131, 0.889, 20.026], [7.631, 9.813, 23.697], [9.382, 7.412, 21.693], [9.379, 2.162, 21.686], [10.904, 5.013, 18.232], [11.459, 3.329, 19.249], [3.952, 3.353, 19.635], [5.88, 8.666, 23.274], [11.006, 6.246, 20.06], [7.765, 4.721, 16.104], [2.38, 8.667, 23.278], [2.379, 4.889, 21.888], [7.633, 1.264, 20.039], [5.88, 10.136, 21.883], [9.38, 3.413, 23.272], [9.39, 6.404, 17.922], [9.381, 4.887, 21.886], [2.19, 5.977, 18.048], [9.39, 7.641, 19.529], [4.132, 2.12, 23.642], [4.135, 7.372, 23.65], [11.403, 8.649, 19.144], [7.63, 6.0, 22.177], [6.001, 1.023, 17.975], [10.931, 10.294, 18.01], [2.202, 0.932, 17.85], [5.878, 4.888, 21.886], [7.627, 7.372, 23.645], [7.629, 2.121, 23.64], [7.664, 6.304, 19.961], [9.054, 4.044, 18.963], [5.876, 7.413, 21.69], [3.954, 8.542, 18.943], [5.878, 2.162, 21.686], [11.127, 2.119, 23.645], [2.38, 10.137, 21.885], [4.13, 0.751, 22.171], [2.377, 7.415, 21.696], [0.508, 2.887, 13.847], [9.588, 2.306, 19.628], [9.382, 8.665, 23.276], [9.582, 3.515, 14.937], [4.129, 9.813, 23.698], [2.377, 2.164, 21.688], [5.879, 3.413, 23.272], [11.132, 9.812, 23.701], [11.128, 7.37, 23.654], [2.448, 7.34, 19.525], [11.13, 6.003, 22.18], [2.492, 2.003, 19.588], [2.378, 3.415, 23.274], [7.632, 0.75, 22.17], [4.129, 6.003, 22.178], [7.657, 10.237, 18.565], [9.209, 9.079, 18.034], [4.157, 0.855, 20.057], [9.312, 1.097, 18.081], [7.614, 5.241, 18.119], [5.765, 7.646, 19.442], [5.643, 2.247, 19.607], [7.629, 4.561, 23.7], [7.56, 8.861, 19.971], [10.898, 10.352, 16.047], [10.657, 4.008, 16.542], [4.197, 6.282, 20.074], [11.13, 4.56, 23.702], [4.963, 1.183, 13.657], [4.128, 4.561, 23.702], [6.277, 8.986, 17.74], [0.891, 4.883, 12.498], [6.372, 2.607, 16.222], [9.224, 10.224, 14.801], [7.807, 6.025, 14.387], [3.126, 1.171, 14.49], [8.59, 1.776, 15.186], [4.231, 4.878, 18.048], [1.625, 6.849, 12.243], [2.273, 2.341, 15.976], [1.616, 1.182, 12.602], [4.659, 10.127, 17.003], [7.611, 4.126, 13.478], [5.772, 0.349, 15.269], [9.728, 5.458, 14.113], [1.233, 9.291, 11.234], [9.758, 0.632, 11.229], [6.394, 3.668, 18.41]]}, "run_times": ["melt and quench of 2 cells with the learned potential PET-MAD, 64 runs (162 atoms): 3,067 to 6,773 s each on 4 vCPUs (AMD EPYC, Intel Xeon).", "r²SCAN relaxation, 128 runs (162 atoms): 112 to 903 s each on 16 vCPUs (AMD EPYC, Intel Xeon).", "HSE06 single point, 4 runs (162 atoms): 463 to 796 s each on 16 vCPUs (AMD EPYC)."]}